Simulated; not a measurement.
{"formula": "Sr2AlSbSe5", "space_group": "Cmc2_1", "property": "electric field gradients and quadrupole couplings", "method": {"name": "r²SCAN+rVV10", "program": "dft", "known_error": "In our tests on 74 crystals, 83 quadrupole couplings of various elements lay typically 10% from the measured ones, and within 25% four times in five, though small ones can be far off."}, "notes": ["The gradients are for atoms at rest. Vzz is the tensor's principal value of largest size. A coupling is the size of eQVzz/h, for the isotope's tabulated quadrupole moment Q (Stone, IAEA, INDC(NDS)-0833, 2021). A site's number counts its element's sites in the structure's order.", "Spin–orbit coupling is left out, which can move the gradients at and beside Sb. In our tests it moved some heavy elements' by next to nothing, and Bi's in Bi₂Se₃ by over half.", "The remaining notes are on the crystal's structure and ground state.", "The gap in r²SCAN+rVV10 is typically 20 to 30% too narrow, by our tests."], "values": {"sites": {"Sr1": {"Vzz_1e21_V_per_m2": -3.21, "asymmetry": 0.29, "isotope": "87Sr", "quadrupole_coupling_size_MHz": 23.7, "highest_NQR_line_MHz": 3.91}, "Sr2": {"Vzz_1e21_V_per_m2": 2.96, "asymmetry": 0.76, "isotope": "87Sr", "quadrupole_coupling_size_MHz": 21.8, "highest_NQR_line_MHz": 3.46}, "Al": {"Vzz_1e21_V_per_m2": -1.07, "asymmetry": 0.45, "isotope": "27Al", "quadrupole_coupling_size_MHz": 3.81, "highest_NQR_line_MHz": 1.1}, "Sb": {"Vzz_1e21_V_per_m2": -11.3, "asymmetry": 0.07, "Vzz_axis": "along b (towards a neighbouring Se)", "isotope": "121Sb", "quadrupole_coupling_size_MHz": 149, "highest_NQR_line_MHz": 44.5}, "Se1": {"Vzz_1e21_V_per_m2": 16.1, "asymmetry": 0.46}, "Se2": {"Vzz_1e21_V_per_m2": -21.5, "asymmetry": 0.23}, "Se3": {"Vzz_1e21_V_per_m2": -3.63, "asymmetry": 0.56}, "Se4": {"Vzz_1e21_V_per_m2": 26.4, "asymmetry": 0.25}, "Se5": {"Vzz_1e21_V_per_m2": 10.8, "asymmetry": 0.42}}}, "structure": {"cell": {"a": 4.091, "b": 18.236, "c": 12.946}, "sites": [["Sr", "4a", 0, 0.1135, 0], ["Sr", "4a", 0, 0.1255, 0.3542], ["Al", "4a", 0, 0.4475, 0.2639], ["Sb", "4a", 0, 0.2042, 0.6499], ["Se", "4a", 0, 0.0246, 0.6668], ["Se", "4a", 0, 0.2866, 0.0016], ["Se", "4a", 0, 0.3202, 0.3137], ["Se", "4a", 0, 0.3472, 0.6753], ["Se", "4a", 0, 0.4928, 0.9242]], "relaxed_in": "r²SCAN+rVV10", "starting_structure": "a calculated one from the Alexandria database"}, "ground_state": {"method": "r²SCAN+rVV10", "program": "dft", "energy_above_hull_meV_per_atom": 12, "magnetic_order": "none"}, "notes_on_the_results": {"notes": ["Among the atoms of Sb, Vzz lies along 2 different directions.", "By Löwdin's projections, Sb's p orbital along the axis of Vzz holds 0.83 electrons, and the two across it 0.78 each on average. These counts move charge from anions to cations, so they compare only between sites with like neighbours, and to about 0.03 electron. In our tests an imbalance of under 0.2 electron followed the gradient poorly."]}, "run_times": {"this_property": ["r²SCAN+rVV10 single point with electric field gradients (18 atoms, 80 k-points): 22 s on 16 vCPUs (AMD EPYC).", "r²SCAN+rVV10 single point (18 atoms, 80 k-points): 31 s on 16 vCPUs (AMD EPYC).", "Together these used 14 vCPU-minutes."]}}